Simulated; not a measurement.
{"title": "Al(CH₃)₃(g) → Al(CH₃)₂* + CH₃*, at two top atoms that face each other across a trough (bare Ga and bare As) on GaAs(110)", "sort": "dissociative adsorption", "process": "epitaxy on GaAs from the vapour, or its doping, pretreatment or contamination", "equation": "Al(CH₃)₃(g) → Al(CH₃)₂* + CH₃*", "surface": "GaAs(110): unreconstructed, and the face of cleavage rather than the usual one of growth. It is clean. The site is two top atoms that face each other across a trough (Ga and As), which are bare. In the equation, * marks a group on the surface.", "molecules": ["trimethylaluminium"], "series": [{"series": "dissociative adsorption, as the site changes (reaction: Al(CH₃)₃(g) → Al(CH₃)₂* + CH₃*; crystal: GaAs; face: (110); cover of the other sites: none)", "what_changes": "the site", "here": "at two top atoms that face each other across a trough (bare Ga and bare As)"}, {"series": "dissociative adsorption, as the reaction changes (crystal: GaAs; face: (110); cover of the other sites: none; at two top atoms that face each other across a trough (bare Ga and bare As))", "what_changes": "the reaction", "here": "Al(CH₃)₃(g) → Al(CH₃)₂* + CH₃*"}, {"series": "dissociative adsorption, as the crystal changes (reaction: Al(CH₃)₃(g) → Al(CH₃)₂* + CH₃*; face: (110); cover of the other sites: none; site: two top atoms that face each other across a trough)", "what_changes": "the crystal", "here": "GaAs, at two top atoms that face each other across a trough (bare Ga and bare As)"}], "method": {"slab": "The slab has 5 atomic layers, and was built at the bulk's r²SCAN+rVV10 lattice constants. Its lowest layer is held, as is the underside's ending of H. The top's reconstruction and cover were chosen, and weren't tested against others. For this record DFT relaxed all but the 24 held atoms of the slab's 72 (Ga₃₀As₃₀H₁₂), in a periodic cell of 11.98 by 11.30 Å at 90° (1.35 nm²) that is 27.5 Å high.", "dft": "Plane-wave PAW DFT in our DFT code, with a cutoff of 510 eV (around which the plane waves fade out), a 2×2 mesh of k-points shifted from Γ by 0.5 and 0.5 of a step, Gaussian smearing of 0.02 eV and a dipole correction. Each gas is one molecule in a box, at the same cutoff. Structures were converged on r²SCAN+rVV10's own forces, to 0.03 eV/Å unless a doubt says otherwise, by our optimiser, in which a learned potential only chooses the next point. Each energy is then a single point with a search for lower electronic states, magnetic ones included. The values in HSE06-D3(BJ), rev-vdW-DF2 and RPBE are such single points on r²SCAN+rVV10's structures, and not those methods' own minima or saddles. RPBE has no dispersion term, so can put a state that dispersion binds, as it does a large adsorbed molecule, far too high.", "search": "Paths were searched with the potential PET-MAD (PET-MAD-S 1.6, learned from r²SCAN without spin), with D3(BJ) added. From 2 choices of reacting atoms it relaxed 106 poses with the bonds half made, tried to climb from 19 of them to saddles, and drove the bonds from 26 other starts, and found 21 paths, repeats included. The choices were of these sorts: Al(CH₃)₂ goes to the Ga atom and CH₃ to the As atom; Al(CH₃)₂ goes to the As atom and CH₃ to the Ga atom. 2 of the lowest paths were then tried in DFT. The record gives one that runs downhill from the gas if there is one, and otherwise the lowest, preferring those without side reactions. Each saddle has a negative curvature in DFT, and was followed down on both sides. A lower path, or another reaction altogether, may exist. Any barrier between the gas and the path's start wasn't searched for in DFT.", "zero_point_terms": "They are harmonic, from the vibrations of 15 atoms at and around the reacting bonds, with all the others held. Each is for r²SCAN+rVV10's own states, and needn't suit a method whose value is between others. None is given for a value whose free molecule isn't wholly among those atoms.", "warnings": "The optimiser's points go through the program's interface for dynamics, which can warn of a trajectory's energy whenever the search jumps to an unrelated structure. A real change of electronic state at a given structure shows against its single point, and is then listed as a doubt."}, "known_errors": ["This sort of step missed our check against measurements. Against 3 measured activation energies of hydrides' and HCl's sticking on Si(001) and Ge(001), with zero-point terms added and the lowest of our mechanisms for each, r²SCAN+rVV10 was off by 0.33 eV on average (98% of their mean size), and too low in each. On the same structures the error was 0.26 eV (77%) in HSE06-D3(BJ), 0.21 eV (62%) in rev-vdW-DF2, 0.19 eV (57%) in RPBE. An apparent activation energy of sticking is only a rough measure of the saddle's energy from the gas.", "In 94 random steps of this kind, a second search with two to four times the tries found a path more than 0.1 eV lower, or one with no barrier, in 6, where barriers averaged 1.0 eV. Six slower ones hadn't ended, and neither search can find a mechanism that wasn't among its routes.", "On our structures, mostly of non-metals, VASP's single points repeated 133 of r²SCAN+rVV10's barriers to 0.008 eV on average (1% of their mean size), and 159 reaction energies to 0.012 eV (1%). A finer k-mesh moved such values by under 0.01 eV on average (under 1%), and by 0.17 eV at most.", "Energies are electronic ones, extrapolated to no smearing, with no zero-point, thermal or entropy terms and no spin–orbit coupling. They hold for this slab and coverage, and the slab's size wasn't varied for this case."], "reacting_bonds": {"site_and_mechanism": "Al(CH₃)₂ goes to the Ga atom and CH₃ to the As atom", "bonds_to_form": ["Al73–Ga5", "C74–As8"], "bonds_to_break": ["Al73–C74"]}, "outcome": "One saddle was found on the path.", "values": [{"quantity": "barrier", "definition": "The energy of the saddle less that of the adsorbed complex. The path itself starts 0.19 eV above the latter, and no barrier between those two was calculated.", "eV": {"r²SCAN+rVV10": 2.28, "HSE06-D3(BJ)": 2.41, "rev-vdW-DF2": 2.0, "RPBE": 2.04}, "agreement": "The slab's 3 methods with dispersion span 0.41 eV, or 18% of r²SCAN+rVV10's value.", "zero_point_term_to_add_eV": {"r²SCAN+rVV10": -0.03}}, {"quantity": "saddle's energy from the gas", "definition": "The energy of the saddle less that of the reactants apart. It's negative where the saddle lies below the gas's level.", "eV": {"r²SCAN+rVV10": 1.05, "HSE06-D3(BJ)": 0.99, "rev-vdW-DF2": 1.06, "RPBE": 2.04}, "agreement": "The slab's 3 methods with dispersion agree on the sign, and span 0.07 eV, or 7% of r²SCAN+rVV10's value. RPBE, without dispersion, has the same sign as r²SCAN+rVV10."}, {"quantity": "reverse barrier", "definition": "The energy of the saddle less that of the path's end.", "eV": {"r²SCAN+rVV10": 1.06, "HSE06-D3(BJ)": 1.19, "rev-vdW-DF2": 0.97, "RPBE": 1.08}, "agreement": "The slab's 3 methods with dispersion span 0.22 eV, or 21% of r²SCAN+rVV10's value.", "zero_point_term_to_add_eV": {"r²SCAN+rVV10": -0.04}}, {"quantity": "adsorption energy", "definition": "The energy of the adsorbed complex less that of the reactants apart. It's negative where the gas binds, before it reacts. Only places near the reacting sites were searched.", "eV": {"r²SCAN+rVV10": -1.23, "HSE06-D3(BJ)": -1.42, "rev-vdW-DF2": -0.94, "RPBE": 0.01}, "agreement": "The slab's 3 methods with dispersion agree on the sign, and span 0.48 eV, or 39% of r²SCAN+rVV10's value."}, {"quantity": "reaction energy", "definition": "The energy of the path's end less that of the reactants apart. It's negative where the step releases energy. The product is the minimum in which this path ends, and may not be the lowest.", "eV": {"r²SCAN+rVV10": -0.01, "HSE06-D3(BJ)": -0.19, "rev-vdW-DF2": 0.09, "RPBE": 0.96}, "agreement": "The slab's 3 methods with dispersion disagree on the sign, and span 0.28 eV."}], "rate_constants": {"about": "log₁₀ of rates in s⁻¹ over one saddle at one site, by harmonic transition-state theory. Each takes its method's energies, and r²SCAN+rVV10's quantum vibrations of the atoms that the zero-point terms cover, with those under 50 cm⁻¹ raised to that. The spread is that of the methods with dispersion. It isn't the whole error, since tunnelling, other paths, anharmonic motion and the other atoms' entropy are left out. None is given where a barrier is too low for the theory, or from a molecule that the method binds by under 3kT. They haven't been checked against measurements, and aren't rates of growth or etching.", "tables": [{"of": "From the adsorbed complex over the saddle. The molecule can desorb instead, so this doesn't rank gases by how readily they react.", "rates": [{"celsius": 400, "log10_per_second": {"r²SCAN+rVV10": -3.6, "HSE06-D3(BJ)": -4.6, "rev-vdW-DF2": -1.5, "RPBE": null}, "spread_in_decades": 3.1}, {"celsius": 550, "log10_per_second": {"r²SCAN+rVV10": -0.5, "HSE06-D3(BJ)": -1.3, "rev-vdW-DF2": 1.2, "RPBE": null}, "spread_in_decades": 2.5}, {"celsius": 700, "log10_per_second": {"r²SCAN+rVV10": 1.7, "HSE06-D3(BJ)": 1.0, "rev-vdW-DF2": 3.1, "RPBE": null}, "spread_in_decades": 2.1}]}, {"of": "Backwards from the path's end over the saddle.", "rates": [{"celsius": 400, "log10_per_second": {"r²SCAN+rVV10": 4.9, "HSE06-D3(BJ)": 4.0, "rev-vdW-DF2": 5.6, "RPBE": 4.8}, "spread_in_decades": 1.6}, {"celsius": 550, "log10_per_second": {"r²SCAN+rVV10": 6.4, "HSE06-D3(BJ)": 5.6, "rev-vdW-DF2": 6.9, "RPBE": 6.2}, "spread_in_decades": 1.3}, {"celsius": 700, "log10_per_second": {"r²SCAN+rVV10": 7.4, "HSE06-D3(BJ)": 6.7, "rev-vdW-DF2": 7.8, "RPBE": 7.2}, "spread_in_decades": 1.1}]}]}, "states": {"about": "All of these are r²SCAN+rVV10's, unless a key names another method. An atom's number is its place in the cell, and a bonded neighbour is any atom within about 1.3 times the sum of the covalent radii, which at a saddle can be a mere contact. Energies count from the surface before the step, with any arriving gas far away. An imaginary wavenumber is from DFT's curvature along a direction that the optimiser's model gave, so its size is a lower limit. Stiff vibrations are the harmonic ones above 1300 cm⁻¹, of the atoms around the reacting bonds alone. A slab's gap and edges are those of the whole thin slab at its k-points, surface states and underside included, so they aren't the material's own. Those points omit Γ, so they can overstate even the slab's gap, and serve only to compare states. Where a molecule has no bound empty level, its LUMO is a state of its box. The dipole is the whole cell's, and is positive where its positive end is on top.", "in_order": [{"state": "the surface before the step", "is": "a minimum", "bonded_neighbours_Å": {"Ga5": "As17 2.41, As2 2.42, As3 2.42", "As8": "Ga11 2.42, Ga10 2.42, Ga20 2.47"}, "bader_charges_e": {"Ga5": 0.68, "As8": -0.63}, "gap_eV": {"r²SCAN+rVV10": 1.73, "HSE06-D3(BJ)": 2.11}, "band_edges_from_the_vacuum_eV": {"r²SCAN+rVV10": {"highest_filled": -5.48, "lowest_empty": -3.75}, "HSE06-D3(BJ)": {"highest_filled": -5.66, "lowest_empty": -3.54}}, "dipole_e_Å": -0.12}, {"state": "the arriving gas", "is": "a molecule of AlC₃H₉", "lengths_Å": {"Al73–C74": 1.95}, "stiff_vibrations_per_cm": [1443, 1447, 3010, 3071, 3097], "bonded_neighbours_Å": {"Al73": "C82 1.95, C78 1.95, C74 1.95", "C74": "H76 1.09, H77 1.09, H75 1.10, Al73 1.95"}, "bader_charges_e": {"Al73": 2.35, "C74": -0.75}, "homo_lumo_gap_eV": {"r²SCAN+rVV10": 5.76, "HSE06-D3(BJ)": 6.41}}, {"state": "the adsorbed complex", "is": "a minimum off the path, the lowest that was found with the gas whole, which may lie at another site", "energy_eV": -1.23, "lengths_Å": {"Al73–C74": 2.28, "Al73–As8": 2.54, "C74–Ga4": 2.07}, "stiff_vibrations_per_cm": [1372, 1429, 2974, 3123, 3169], "bonded_neighbours_Å": {"Ga4": "C74 2.07, As1 2.46, As2 2.48, As16 2.48", "As8": "Ga10 2.43, Ga11 2.44, Ga20 2.51, Al73 2.54", "Al73": "C78 1.95, C82 1.96, C74 2.28, H76 2.01, As8 2.54", "C74": "H77 1.09, H75 1.09, H76 1.10, Ga4 2.07, Al73 2.28"}, "bader_charges_e": {"Ga4": 0.87, "As8": -1.05, "Al73": 2.32, "C74": -0.61, "sum over the atoms from the gas": 0.21}, "gap_eV": {"r²SCAN+rVV10": 1.75, "HSE06-D3(BJ)": 2.14}, "dipole_e_Å": 0.08, "other_bonds_since_the_reactants": "Ga4–C74, As8–Al73 and Al73–H76 formed"}, {"state": "the path's start", "is": "a minimum", "energy_eV": -1.04, "lengths_Å": {"Al73–Ga5": 2.78, "C74–As8": 3.89, "Al73–C74": 2.19}, "other_bonds_since_the_reactants": "As3–Al73 and Ga5–C74 formed"}, {"state": "the saddle", "is": "a saddle", "energy_eV": 1.05, "lengths_Å": {"Al73–Ga5": 2.52, "C74–As8": 2.4, "Al73–C74": 3.19}, "angles_deg": {"C74–Al73–Ga5": 57, "Al73–C74–As8": 160}, "imaginary_wavenumber_per_cm": 395, "stiff_vibrations_per_cm": [1358, 1402, 3086, 3253, 3302], "bonded_neighbours_Å": {"Ga5": "As2 2.46, As17 2.46, As3 2.63, Al73 2.52", "As8": "C74 2.40, Ga11 2.43, Ga10 2.47, Ga20 2.51", "Al73": "C78 1.95, C82 1.96, Ga5 2.52, As3 2.73", "C74": "H77 1.08, H75 1.08, H76 1.08, As8 2.40"}, "bader_charges_e": {"Ga5": 0.13, "As8": -0.51, "Al73": 2.16, "C74": -0.22, "sum over the atoms from the gas": 0.58}, "gap_eV": {"r²SCAN+rVV10": 1.15, "HSE06-D3(BJ)": 1.43}, "dipole_e_Å": 0.03, "other_bonds_since_the_reactants": "As3–Al73 formed"}, {"state": "the path's end", "is": "a minimum", "energy_eV": -0.01, "lengths_Å": {"Al73–Ga5": 2.45, "C74–As8": 1.97, "Al73–C74": 4.65}, "stiff_vibrations_per_cm": [1444, 1455, 3022, 3114, 3144], "bonded_neighbours_Å": {"Ga5": "Al73 2.45, As17 2.47, As2 2.49, As3 2.68", "As8": "C74 1.97, Ga10 2.45, Ga11 2.46, Ga20 2.50", "Al73": "C78 1.96, C82 1.98, Ga5 2.45, As3 2.75", "C74": "H76 1.09, H75 1.09, H77 1.09, As8 1.97"}, "bader_charges_e": {"Ga5": -0.05, "As8": -0.27, "Al73": 2.18, "C74": -0.29, "sum over the atoms from the gas": 0.45}, "gap_eV": {"r²SCAN+rVV10": 1.15, "HSE06-D3(BJ)": 1.52}, "dipole_e_Å": 0.0, "other_bonds_since_the_reactants": "As3–Al73 formed"}]}, "structures": {"about": "Positions in Å of the reacting groups and the atoms that hold them, with the vacuum along +z. The slab is periodic in its plane, so two bonded atoms may be printed a cell apart. The minima and saddles are r²SCAN+rVV10's.", "the path's start": "As2 4.02 1.12 15.48; As3 8.03 1.16 15.30; Ga5 5.97 2.57 15.14; As8 3.98 6.82 15.48; Ga10 1.99 8.01 14.81; Ga11 5.98 7.99 14.82; As17 5.99 4.15 13.29; Ga20 4.02 5.59 13.33; Al73 7.41 2.26 17.50; C74 5.97 3.80 16.91; H75 5.01 4.18 16.55; H76 5.71 3.55 17.95; H77 6.66 4.64 16.89; C78 6.54 1.00 18.70; H79 7.23 0.19 18.98; H80 6.22 1.48 19.63; H81 5.66 0.53 18.25; C82 8.98 3.34 17.91; H83 9.24 4.04 17.11; H84 8.82 3.95 18.81; H85 9.86 2.71 18.10", "the saddle": "As2 4.01 1.12 15.49; As3 8.04 1.07 15.47; Ga5 5.93 2.63 15.23; As8 4.03 6.88 15.40; Ga10 1.92 8.02 14.84; Ga11 6.07 8.06 14.79; As17 6.00 4.11 13.27; Ga20 4.04 5.58 13.26; Al73 7.22 2.84 17.38; C74 5.01 4.94 16.43; H75 4.28 4.27 16.01; H76 4.99 5.09 17.51; H77 5.91 5.19 15.90; C78 6.42 1.85 18.86; H79 7.19 1.43 19.52; H80 5.79 2.50 19.47; H81 5.79 1.03 18.51; C82 8.86 3.90 17.61; H83 9.28 4.31 16.69; H84 8.69 4.75 18.27; H85 9.62 3.27 18.10", "the path's end": "As2 4.06 1.17 15.54; As3 8.01 1.04 15.44; Ga5 5.97 2.77 15.42; As8 3.97 7.06 15.14; Ga10 1.78 8.11 14.79; Ga11 6.17 8.12 14.80; As17 6.00 4.09 13.33; Ga20 4.03 5.50 13.18; Al73 7.45 2.91 17.38; C74 3.93 5.87 16.69; H75 3.00 5.29 16.65; H76 3.95 6.46 17.61; H77 4.79 5.20 16.65; C78 6.85 1.94 18.97; H79 7.68 1.40 19.44; H80 6.45 2.63 19.72; H81 6.07 1.22 18.75; C82 9.17 3.87 17.46; H83 9.54 4.30 16.53; H84 9.08 4.72 18.15; H85 9.95 3.22 17.88"}, "run_times": ["relaxations with the learned potential PET-MAD and D3(BJ) (72 atoms): 32 s on 8 vCPUs (AMD EPYC).", "search for the step's paths with the learned potential PET-MAD and D3(BJ) (85 atoms): 5,157 s on 16 vCPUs (AMD EPYC).", "r²SCAN+rVV10 relaxation in our DFT code, with the learned potential PET-MAD choosing the steps, 4 runs (72 to 85 atoms): 72 to 711 s each on 16 vCPUs (AMD EPYC, Intel Xeon).", "r²SCAN+rVV10 single point in our DFT code, with a search for lower electronic states, 7 runs (72 to 85 atoms): 143 to 480 s each on 16 vCPUs (AMD EPYC, Intel Xeon).", "r²SCAN+rVV10 relaxation of a molecule in our DFT code, with the learned potential PET-MAD choosing the steps (13 atoms): 23 s on 8 vCPUs (AMD EPYC).", "r²SCAN+rVV10 single point of a molecule in our DFT code, with a search for lower electronic states (13 atoms): 24 s on 8 vCPUs (AMD EPYC).", "r²SCAN+rVV10 search for saddles and their ends in our DFT code, with the learned potential PET-MAD choosing the steps (85 atoms): 2,709 s on 16 vCPUs (Intel Xeon).", "rev-vdW-DF2 single point of a molecule in our DFT code, with a search for lower electronic states (13 atoms): 16 s on 8 vCPUs (AMD EPYC).", "RPBE single point of a molecule in our DFT code, with a search for lower electronic states (13 atoms): 10 s on 8 vCPUs (AMD EPYC).", "HSE06-D3(BJ) single point of a molecule in our DFT code, with a search for lower electronic states (13 atoms): 24 s on 8 vCPUs (AMD EPYC).", "rev-vdW-DF2 single point in our DFT code, with a search for lower electronic states (72 atoms): 117 s on 16 vCPUs (AMD EPYC).", "RPBE single point in our DFT code, with a search for lower electronic states (72 atoms): 109 s on 16 vCPUs (AMD EPYC).", "HSE06-D3(BJ) single point in our DFT code, with a search for lower electronic states (72 atoms): 21 s on one H200.", "rev-vdW-DF2 single points on 3 structures in our DFT code, with a search for lower electronic states (85 atoms): 556 s on 16 vCPUs (Intel Xeon).", "RPBE single points on 3 structures in our DFT code, with a search for lower electronic states (85 atoms): 340 s on 16 vCPUs (Intel Xeon).", "HSE06-D3(BJ) single points on 3 structures in our DFT code, with a search for lower electronic states (85 atoms): 77 s on one H100.", "r²SCAN+rVV10 force constants by finite differences in our DFT code, 4 runs (72 to 85 atoms): 1,142 to 3,941 s each on 16 vCPUs (AMD EPYC, Intel Xeon).", "r²SCAN+rVV10 force constants by finite differences in our DFT code (13 atoms): 178 s on 8 vCPUs (AMD EPYC)."]}